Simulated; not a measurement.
{"formula": "BaRu4Sb12", "space_group": "Im-3", "property": "thermal expansion", "method": {"name": "the quasi-harmonic approximation to first order (Grüneisen's relation), by finite displacements in r²SCAN", "program": "The DFT code for the forces and stresses, with our own scripts for the phonons and their sums", "known_error": "In our test of r²SCAN on 24 metals, mostly elements, the mean coefficient near 300 K was typically 10% from the measured one, and nine in ten were within 27%."}, "notes": ["The phonons are frozen waves at one special wavevector, in a supercell of 34 atoms, with the crystal pulled and pushed by up to 0.8%.", "The modes and the stiffness are kept as at 0 K, so above 300 K a real crystal's coefficient usually rises further than these do.", "The full quasi-harmonic approximation, which lets the crystal soften as it swells and here, as a simplification, takes each frequency as a straight line in the strain, is no surer than the first order.", "In our test, a finer set of wavevectors typically moved the Grüneisen parameter of a group of modes by under 0.1, but by up to 0.4, and its mean frequency by up to 6%.", "The listed modes are at the volume of 0 K, and their Grüneisen parameters are for pressure from all sides. A single mode's is less sure than a group's, above all at a low frequency.", "Left out are defects, melting and other changes of phase, and any anharmonicity beyond the modes' shift with strain.", "A mean coefficient is over the directions, and at one temperature unless a range is named. The bulk moduli are Reuss's bound. Those at 0 and 300 K are the static lattice's at those temperatures' volumes, so they have only the softening that comes from swelling. The modes are grouped by frequency, and their Grüneisen parameters are weighted by heat capacity. Those, the thermal pressures and any compliances are at the volume of 0 K with zero-point motion, and the mean coefficient is the thermal pressure over three times the modulus there.", "The values leave out spin–orbit coupling."], "values": {"mean_linear_expansion_at_300_K_1e-6_per_K": 9.1, "mean_linear_expansion_by_temperature_1e-6_per_K": {"100 K": 6.4, "200 K": 8.6, "300 K": 9.1, "400 K": 9.3, "500 K": 9.5, "700 K": 9.7, "1000 K": 9.9, "1300 K": 10.0}, "mean_linear_expansion_from_300_to_1000_K_1e-6_per_K": 9.6, "fully_quasi_harmonic_expansion_at_300_K_1e-6_per_K": 9.6, "electrons_part_of_expansion_1e-6_per_K": 0.2, "mean_gruneisen_parameter_at_300_K": 1.61, "mean_frequency_by_third_of_the_modes_cm-1": {"lowest": 84, "middle": 136, "highest": 192}, "gruneisen_parameter_by_third_of_the_modes": {"lowest": 1.0, "middle": 1.7, "highest": 2.1}, "part_of_mean_expansion_by_third_of_the_modes_1e-6_per_K": {"lowest": 2.0, "middle": 3.2, "highest": 3.8}, "thermal_pressure_at_300_K_MPa_per_K": 2.7, "zero_point_swelling_percent_of_volume": 0.3, "volume_at_300_K_Å3_per_atom": 24.47, "density_at_300_K_g_per_cm3": 7.99, "static_bulk_modulus_GPa": 99, "bulk_modulus_at_0_K_GPa": 98, "bulk_modulus_at_300_K_GPa": 95, "heat_capacity_at_constant_pressure_at_300_K_J_per_K_mol_atoms": 24.7, "specific_heat_at_300_K_J_per_g_K": 0.209, "electrons_part_of_heat_capacity_J_per_K_mol_atoms": 0.4, "calculated_wavevectors": [{"at": "N", "modes_as_cm-1_and_gruneisen_parameter": [[51, 0.8], [60, 0.7], [66, 0.8], [66, 1.5], [75, 0.8], [76, 2.1], [81, 1.4], [83, 0.7], [83, 0.6], [88, 0.4], [92, 1.4], [96, 0.6], [97, 0.9], [98, 1.1], [101, 1.2], [110, 0.8], [110, 1.7], [114, 0.9], [115, 1.9], [119, 1.8], [120, 1.4], [125, 1.5], [129, 1.1], [133, 2.0], [136, 2.0], [138, 1.3], [138, 1.4], [139, 1.9], [143, 2.1], [144, 1.7], [149, 1.8], [151, 2.1], [156, 2.0], [157, 2.0], [158, 1.9], [163, 1.9], [167, 1.9], [169, 1.7], [176, 1.63], [186, 2.03], [188, 2.06], [188, 2.21], [193, 2.14], [203, 2.3], [204, 2.39], [204, 2.35], [205, 2.29], [212, 2.43], [213, 2.34], [213, 2.35], [215, 2.33]]}]}, "structure": {"cell": {"a": 9.378}, "sites": [["Ba", "2a", 0, 0, 0], ["Ru", "8c", 0.25, 0.25, 0.25], ["Sb", "24g", 0, 0.1596, 0.3444]], "relaxed_in": "r²SCAN", "starting_structure": "a calculated one from the Materials Project"}, "ground_state": {"method": "r²SCAN", "program": "dft", "energy_above_hull_meV_per_atom": 0, "magnetic_order": "none"}, "notes_on_the_results": {"notes": ["The wavevectors were chosen by the learned potentials PET-OMAD and PET-MAD, which give 8.6 and 9.4 × 10⁻⁶/K for the mean coefficient at 300 K, on structures that the potentials relaxed and DFT didn't. In our tests such a set typically missed a denser one's mean coefficient by 1%, and one time in ten by 4%.", "No mode at these wavevectors has a negative Grüneisen parameter.", "In DFT the crystal has no imaginary mode at the wavevectors that were calculated for these numbers, near the volume that zero-point motion gives it. The electrons are smeared by 0.25 eV, which can hide an instability that comes from states near the Fermi level. The crystal is stable throughout the zone in the learned potentials PET-OMAD, PET-MAD and PET-OMat, on structures that the potentials relaxed and DFT didn't.", "A separate calculation of its harmonic spectrum, by frozen waves, found no imaginary mode at its own wavevectors.", "The remaining notes are on the crystal's structure and ground state.", "The ground state's Fermi level lies about 1.1 eV below a gap of about 0.5 eV, with 2 holes between them for every 17 atoms."]}, "run_times": {"this_property": ["The learned potential PET-OMAD, relaxation, and quasi-harmonic phonons in supercells (17-atom unit cell): 2.0 min on 4 vCPUs (AMD EPYC).", "The learned potential PET-MAD, relaxation, and quasi-harmonic phonons in supercells (17-atom unit cell): 2.0 min on 4 vCPUs (AMD EPYC).", "The learned potential PET-OMat, relaxation, and quasi-harmonic phonons in supercells (17-atom unit cell): 2.0 min on 4 vCPUs (AMD EPYC).", "r²SCAN single point, 10 runs (17 atoms, 5×5×5 k-mesh): 12 to 32 s each on 4 vCPUs (AMD EPYC), summing to 3.2 min.", "r²SCAN single point, 30 runs (34 atoms, 32 k-points): 30 to 60 s each on 16 vCPUs, summing to 20 min.", "Together these used 6.0 vCPU-hours."]}}